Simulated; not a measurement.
{"formula": "Cu2BeSnTe4", "space_group": "I-4", "property": "Seebeck coefficient against doping and temperature", "of": {"carriers": "holes"}, "method": {"name": "Boltzmann equation at a constant relaxation time, on r²SCAN's bands with spin–orbit coupling and without rVV10", "program": "The DFT code and BoltzTraP2 26.3.1", "known_error": "In our tests on six undoped semimetals at 300 K, it had the wrong sign in four, and missed the measured coefficients by 9 to 177 μV/K. In later tests with the DFT code on ScAs and WSi₂, whose bands overlap by over 1 eV, it had the right signs, and missed their small coefficients by up to 7 μV/K. In our tests on 18 doped crystals with gaps under 1 eV in r²SCAN, it missed 76 measured coefficients by 24 μV/K in the median, and nine in ten by under 100."}, "notes": ["BoltzTraP2 interpolated the bands from 268 k-points that symmetry leaves distinct, and misses further points near the edges by about 1 meV.", "The undoped values hang on the gap, and the coefficient above all on the assumption that electrons and holes have the same relaxation time.", "Each mass is that of one parabolic band with as many holes and the same conductivity or Seebeck coefficient. Those are of the holes alone, and count the undoped crystal's own among them.", "The values without an axis are for grains of all orientations side by side.", "While one sign of carrier conducts, the coefficient depends on how the relaxation time changes with energy, and not on its length. The second set of values has scattering in proportion to the density of states, which in doped crystals missed measurements by more, nearly always falling short, and sometimes had the wrong sign.", "Doping only moves the Fermi level in the static crystal's bands, which is crude at 10²¹ per cm³. Phonon drag and polarons are left out, and whether the crystal can be so doped or so heated isn't calculated.", "The remaining notes are on the crystal's structure and ground state.", "The ground state's two gaps alone don't show whether spin–orbit coupling has inverted the bands.", "r²SCAN+rVV10 puts Cu's and Ag's filled d levels too high, so such a compound's gap is typically 0.6 to 1.1 eV too narrow, and can close.", "With spin–orbit coupling a gap in r²SCAN+rVV10 is usually too narrow, unless the bands are inverted, so it needn't be nearer the real one than the gap without."], "caution": "Some of these results are doubtful; see the notes after them.", "structure": {"cell": {"a": 5.992, "c": 11.874}, "sites": [["Cu", "2a", 0, 0, 0], ["Cu", "2c", 0, 0.5, 0.25], ["Be", "2b", 0, 0, 0.5], ["Sn", "2d", 0, 0.5, 0.75], ["Te", "8g", 0.2251, 0.259, 0.3866]], "relaxed_in": "r²SCAN+rVV10", "starting_structure": "a calculated one, made by putting other elements into a structure from the Materials Project or the Crystallography Open Database and relaxing it with the learned potential PET-OMat"}, "values": {"net_doping_per_cm3": [1e+18, 1e+19, 1e+20, 1e+21], "seebeck_coefficient_microvolt_per_K": {"300 K": [99, 222, 95, 35], "600 K": [-39, 79, 164, 68], "900 K": [-24, 9, 171, 99]}, "seebeck_coefficient_with_scattering_by_density_of_states_microvolt_per_K": {"300 K": [47, 104, 47, 8], "600 K": [-52, 9, 83, 15], "900 K": [-35, -20, 69, 25]}, "seebeck_coefficient_by_axis_microvolt_per_K": {"a": {"300 K": [92, 217, 94, 35], "600 K": [-52, 68, 164, 68], "900 K": [-42, -8, 165, 97]}, "c": {"300 K": [115, 233, 95, 34], "600 K": [-12, 103, 166, 69], "900 K": [15, 47, 182, 102]}}, "conductivity_over_relaxation_time_1e18_per_ohm_m_s": {"300 K": [0.15, 0.65, 5.7, 42], "600 K": [1.3, 1.3, 5.4, 41], "900 K": [3.5, 3.5, 5.8, 39]}, "conductivity_over_relaxation_time_by_axis_1e18_per_ohm_m_s": {"a": {"300 K": [0.15, 0.66, 5.7, 42], "600 K": [1.3, 1.3, 5.4, 41], "900 K": [3.6, 3.6, 5.7, 39]}, "c": {"300 K": [0.14, 0.64, 5.9, 44], "600 K": [1.2, 1.3, 5.6, 43], "900 K": [3.2, 3.2, 5.9, 41]}}, "undoped_seebeck_coefficient_microvolt_per_K": {"300 K": -83, "600 K": -53, "900 K": -28}, "undoped_seebeck_coefficient_with_scattering_by_density_of_states_microvolt_per_K": {"300 K": -63, "600 K": -59, "900 K": -36}, "undoped_seebeck_coefficient_by_axis_microvolt_per_K": {"a": {"300 K": -87, "600 K": -65, "900 K": -45}, "c": {"300 K": -73, "600 K": -26, "900 K": 11}}, "undoped_conductivity_over_relaxation_time_1e18_per_ohm_m_s": {"300 K": 0.15, "600 K": 1.3, "900 K": 3.5}, "undoped_conductivity_over_relaxation_time_by_axis_1e18_per_ohm_m_s": {"a": {"300 K": 0.15, "600 K": 1.3, "900 K": 3.6}, "c": {"300 K": 0.13, "600 K": 1.2, "900 K": 3.2}}, "undoped_carriers_of_each_sign_per_cm3": {"300 K": 8e+17, "600 K": 8.8e+18, "900 K": 2.9e+19}, "fermi_level_below_the_valence_band_top_eV": {"300 K": [-0.03, 0.03, 0.14, 0.4], "600 K": [-0.05, -0.02, 0.11, 0.39], "900 K": [-0.05, -0.04, 0.07, 0.37]}, "conductivity_mass_in_electron_masses": {"300 K": [0.41, 0.44, 0.49, 0.67], "600 K": [0.49, 0.49, 0.52, 0.68], "900 K": [0.55, 0.55, 0.57, 0.72]}, "seebeck_mass_in_electron_masses": {"300 K": [0.5, 0.58, 0.73, 1.2], "600 K": [0.71, 0.72, 0.79, 1.2], "900 K": [0.84, 0.84, 0.89, 1.2]}, "highest_power_factor_over_relaxation_time_1e10_W_per_m_K2_s": {"300 K": 5.2, "600 K": 19, "900 K": 39}, "doping_at_that_power_factor_per_cm3": {"300 K": 7e+19, "600 K": 1e+21, "900 K": 1e+21}, "seebeck_coefficient_at_that_power_factor_microvolt_per_K": {"300 K": 110, "600 K": 68, "900 K": 99}, "with_a_coefficient_of_at_least_100_microvolt_per_K": {"highest_power_factor_over_relaxation_time_1e10_W_per_m_K2_s": {"600 K": 18, "900 K": 39}, "doping_at_that_power_factor_per_cm3": {"600 K": 4e+20, "900 K": 1e+21}, "seebeck_coefficient_at_that_power_factor_microvolt_per_K": {"600 K": 100, "900 K": 101}}, "gap_of_these_bands_eV": 0.1}, "ground_state": {"method": "r²SCAN+rVV10", "program": "dft", "energy_above_hull_meV_per_atom": 15, "magnetic_order": "none"}, "notes_on_the_results": {"notes": ["The undoped crystal's own electrons and holes change the coefficient by 10 μV/K or more up to 10¹⁸ per cm³ at 300 K, up to 10¹⁹ at 600 K and up to 10²⁰ at 900 K, and the second set's often at heavier doping and lower temperature too. Those values, of which some even have their sign reversed, hang on the gap, and on giving electrons and holes the same relaxation time. r²SCAN usually makes a gap too narrow. HSE06 gives these bands a gap of 0.57 eV.", "The bands have a gap of 0.10 eV, against a gap of 0.27 eV without spin–orbit coupling. A narrow gap or an overlap can change much with the method, and these results with it.", "Within 0.3 eV of their top, the valence bands have maxima at Γ (one valley) and at Γ (one valley, 0.06 eV lower).", "The highest power factor is sought among the dopings of 10¹⁷ to 10²¹ per cm³ that give the coefficient the carriers' own sign, and leave the Fermi level within 0.5 eV of the gap. At 600 and 900 K it is still rising at one of those limits. At 600 and 900 K its coefficient is under 100 μV/K in size, so the carriers' own conduction of heat would leave a poor thermoelectric."]}, "run_times": {"this_property": ["r²SCAN single point, 2 runs (8 atoms): 9 s (4×4×4 k-mesh) and 19 s (200 k-points) on 4 vCPUs (AMD EPYC).", "r²SCAN single point with band energies, 2 runs (8 atoms, 128 k-points): 17 s (bands at 8 k-points) and 34 s (bands at 97 k-points) on 4 vCPUs (AMD EPYC).", "r²SCAN+SOC single point with band energies, 4 runs (8 atoms, 5×5×5 k-mesh): from 22 s (bands at 34 k-points) to 48 s (bands at 131 k-points) on 16 vCPUs (AMD EPYC), summing to 2.3 min.", "BoltzTraP2, band interpolation and Boltzmann transport (8 atoms, 8 bands, 268 irreducible k-points): 11 s on 4 vCPUs (AMD EPYC).", "BoltzTraP2, band interpolation and search for valleys (8 atoms, 8 bands, 268 irreducible k-points): 12 s on 4 vCPUs (AMD EPYC).", "Together these used 43 vCPU-minutes."]}}